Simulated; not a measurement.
{"formula": "Ca3WO6", "space_group": "R-3", "property": "Seebeck coefficient against doping and temperature", "of": {"carriers": "holes"}, "method": {"name": "Boltzmann equation at a constant relaxation time, on r²SCAN's bands with spin–orbit coupling", "program": "The DFT code and BoltzTraP2 26.3.1", "known_error": "In our only tests with gaps over 1 eV in r²SCAN, on three oxides and TiCoSb, whose gaps reach 2.2 eV, it fell short of all 14 measured coefficients, typically by a third."}, "notes": ["BoltzTraP2 interpolated the bands from 91 k-points that symmetry leaves distinct, and misses further points near the edges by about 2 meV.", "Each mass is that of one parabolic band with as many holes and the same conductivity or Seebeck coefficient.", "The values without an axis are for grains of all orientations side by side.", "While one sign of carrier conducts, the coefficient depends on how the relaxation time changes with energy, and not on its length. The second set of values has scattering in proportion to the density of states, which in doped crystals missed measurements by more, nearly always falling short, and sometimes had the wrong sign.", "Doping only moves the Fermi level in the static crystal's bands, which is crude at 10²¹ per cm³. Phonon drag and polarons are left out, and whether the crystal can be so doped or so heated isn't calculated.", "The remaining notes are on the crystal's structure and ground state.", "In a wide-gap oxide of Ti, V, Nb, Ta, Mo or W, the gap in r²SCAN is typically 0 to 15% below the measured edge of absorption, by our tests."], "caution": "Some of these results are doubtful; see the notes after them.", "values": {"net_doping_per_cm3": [1e+18, 1e+19, 1e+20, 1e+21], "seebeck_coefficient_microvolt_per_K": {"300 K": [775, 577, 378, 179], "600 K": [830, 632, 433, 235], "900 K": [860, 662, 464, 265]}, "seebeck_coefficient_with_scattering_by_density_of_states_microvolt_per_K": {"300 K": [767, 569, 370, 168], "600 K": [813, 615, 416, 216], "900 K": [842, 644, 445, 246]}, "seebeck_coefficient_by_axis_microvolt_per_K": {"a": {"300 K": [775, 576, 378, 179], "600 K": [831, 632, 434, 236], "900 K": [861, 663, 464, 266]}, "c": {"300 K": [776, 577, 379, 180], "600 K": [829, 631, 432, 234], "900 K": [859, 660, 462, 263]}}, "conductivity_over_relaxation_time_1e18_per_ohm_m_s": {"300 K": [0.0052, 0.052, 0.51, 4.9], "600 K": [0.0039, 0.039, 0.39, 3.7], "900 K": [0.003, 0.03, 0.3, 2.9]}, "conductivity_over_relaxation_time_by_axis_1e18_per_ohm_m_s": {"a": {"300 K": [0.0057, 0.057, 0.56, 5.3], "600 K": [0.0043, 0.043, 0.43, 4.1], "900 K": [0.0033, 0.033, 0.33, 3.2]}, "c": {"300 K": [0.0042, 0.042, 0.41, 3.9], "600 K": [0.0031, 0.031, 0.31, 3.0], "900 K": [0.0024, 0.024, 0.24, 2.3]}}, "fermi_level_below_the_valence_band_top_eV": {"300 K": [-0.19, -0.13, -0.07, 0.0], "600 K": [-0.41, -0.29, -0.17, -0.05], "900 K": [-0.66, -0.48, -0.3, -0.12]}, "conductivity_mass_in_electron_masses": {"300 K": [5.4, 5.4, 5.5, 5.8], "600 K": [7.2, 7.2, 7.2, 7.6], "900 K": [9.3, 9.3, 9.4, 9.7]}, "seebeck_mass_in_electron_masses": {"300 K": [8.9, 8.9, 8.8, 8.0], "600 K": [6.8, 6.8, 6.8, 6.5], "900 K": [5.7, 5.7, 5.7, 5.5]}, "highest_power_factor_over_relaxation_time_1e10_W_per_m_K2_s": {"300 K": 16, "600 K": 21, "900 K": 20}, "doping_at_that_power_factor_per_cm3": {"300 K": 1e+21, "600 K": 1e+21, "900 K": 1e+21}, "seebeck_coefficient_at_that_power_factor_microvolt_per_K": {"300 K": 182, "600 K": 235, "900 K": 265}, "gap_of_these_bands_eV": 3.74}, "structure": {"cell": {"a": 9.358, "c": 10.968}, "sites": [["Ca", "18f", 0.0415, 0.2697, 0.2057], ["W", "3a", 0, 0, 0], ["W", "3b", 0, 0, 0.5], ["O", "18f", 0.0261, 0.1773, 0.896], ["O", "18f", 0.0275, 0.1852, 0.4039]], "relaxed_in": "r²SCAN", "starting_structure": "a calculated one from the Alexandria database"}, "ground_state": {"method": "r²SCAN", "program": "dft", "energy_above_hull_meV_per_atom": 0, "magnetic_order": "none"}, "notes_on_the_results": {"notes": ["The holes are so heavy that they may hop rather than move in bands, which the calculation assumes.", "The bands have a gap of 3.74 eV, against a gap of 3.81 eV without spin–orbit coupling.", "Within 0.3 eV of their top, the valence bands have maxima at the zone-boundary point k = (0.5, 0.5, 0) (one valley), at the zone-boundary point k = (0, 1, 0.5) (one valley, 0.07 eV lower), at the zone-boundary point k = (0, 1, 0.5) (one valley, 0.09 eV lower) and at the zone-boundary point k = (0, 1, 0.5) (one valley, shared by 2 bands, 0.17 eV lower). Here k is in the reciprocal axes of the conventional cell. Valleys with a barrier of under 15 meV between them count as one.", "The highest power factor is sought among the dopings of 10¹⁷ to 10²¹ per cm³ that give the coefficient the carriers' own sign, and leave the Fermi level within 0.5 eV of the gap. At 600 and 900 K it is still rising at one of those limits."]}, "run_times": {"this_property": ["r²SCAN+SOC single point with band energies, 2 runs (20 atoms, 54 k-points): 21 s (bands at 26 k-points) and 55 s (bands at 97 k-points) on 16 vCPUs (AMD EPYC).", "BoltzTraP2, band interpolation and Boltzmann transport (20 atoms, 22 bands, 91 irreducible k-points): 6 s on 4 vCPUs (AMD EPYC).", "BoltzTraP2, band interpolation and search for valleys (20 atoms, 22 bands, 91 irreducible k-points): 3 s on 4 vCPUs (AMD EPYC).", "Together these used 21 vCPU-minutes."]}}